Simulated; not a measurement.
{"formula": "TlFeCl4", "space_group": "P2_1/m", "property": "relaxed structure and formation energy", "method": {"name": "r²SCAN+U+rVV10 (U = 2.5 eV on Fe)", "program": "our DFT code", "known_error": "On oxides and halides with a U in our tests, it missed measured formation enthalpies by 0.03 eV per atom and volumes by 2% on average. Its competing phases and elements may have used any of our builds. Put on one zero, their energies agreed within 0.13 meV per atom in nine of ten, but about one magnetic run in fifty ended in another state."}, "notes": ["The values with spin–orbit coupling rest on a further run, with no atom moved and the spins started along c. All the others leave it out. In our tests on six compounds, our DFT code and VASP differed by 0.01 eV per atom on average in the coupling's effect on the formation energy.", "The hull is built from a list of measured and predicted phases of these elements, in the same method. Most of those were relaxed by a learned potential and then loosely by DFT, which in a few left the potential's cell as it was.", "The energies of the metals with a U, and of O₂, F₂ and Cl₂, each have a shift that is fitted to measured formation enthalpies.", "A label such as Cl1 counts that element's sites, in the structure's order.", "The formation energy is relative to hcp Tl, Fe's fitted energy and Cl₂'s fitted energy.", "Its gap is called direct or indirect in the zone of the magnetic cell, which is twice as large as the crystal's primitive cell and folds its bands.", "In our tests on five chlorides and bromides, the gap in r²SCAN with a U was up to 1.5 eV too narrow.", "r²SCAN+U+rVV10 can choose the wrong magnetic order, or give one to a crystal that really has none."], "structure": {"cell": {"a": 6.271, "b": 9.333, "c": 6.286, "beta": 98.76}, "sites": [["Tl", "2e", 0.0745, 0.25, 0.2019], ["Fe", "2e", 0.573, 0.25, 0.7078], ["Cl", "2e", 0.2225, 0.25, 0.7245], ["Cl", "2e", 0.605, 0.25, 0.3631], ["Cl", "4f", 0.2663, 0.5617, 0.1263]], "relaxed_in": "r²SCAN+U+rVV10 (U = 2.5 eV on Fe)", "before_relaxation": {"source": "a calculated one from the Alexandria database", "space_group": "P2_1/m", "cell": {"a": 6.413, "b": 10.013, "c": 6.462, "beta": 99.28}, "sites": [["Tl", "2e", 0.1081, 0.25, 0.1601], ["Fe", "2e", 0.6059, 0.25, 0.6675], ["Cl", "2e", 0.2634, 0.25, 0.6824], ["Cl", "2e", 0.6377, 0.25, 0.3323], ["Cl", "4f", 0.2383, 0.5733, 0.1694]]}}, "values": {"formation_energy_eV_per_atom": -1.097, "energy_above_hull_meV_per_atom": 16, "band_gap_eV": 2.39, "gap_is_direct": false, "least_direct_gap_eV": 2.42, "density_g_per_cm3": 3.67, "volume_Å3_per_atom": 30.3, "magnetic_order": "antiferromagnetic", "kind_of_order_is_decided_in_this_method": true, "net_moment_μB_per_formula_unit": 0.0, "formation_energy_with_spin_orbit_eV_per_atom": -1.065, "band_gap_with_spin_orbit_eV": 2.37, "dimensions_of_bonding": 3, "is_polar": false, "nearest_neighbours_Å": {"Fe–Cl": 2.21, "Tl–Cl": 3.21}, "neighbours": {"Tl": "8 Cl at 3.21 to 3.33 Å", "Fe": "4 Cl (3 at 2.21 and 1 at 2.22 Å) [FeCl₄ tetrahedron]", "Cl1": "1 Fe at 2.22 Å and 2 Tl at 3.27 Å", "Cl2": "1 Fe at 2.21 Å and 2 Tl at 3.26 and 3.33 Å", "Cl3": "1 Fe at 2.21 Å and 2 Tl at 3.21 and 3.25 Å"}, "lowest_mixture_of_other_formulas": [{"formula": "FeCl3", "space_group": "R-3", "share_of_atoms": 0.444, "formation_energy_eV_per_atom": -1.054, "structure_is_from": "the Materials Project"}, {"formula": "Tl2Cl3", "space_group": "Pnma", "share_of_atoms": 0.278, "formation_energy_eV_per_atom": -1.08, "structure_is_from": "the Materials Project"}, {"formula": "TlFeCl3", "space_group": "Pnma", "share_of_atoms": 0.278, "formation_energy_eV_per_atom": -1.23, "structure_is_by_analogy": true}], "energy_above_that_mixture_meV_per_atom": 12}, "notes_on_the_results": {"notes": ["DFT reaches this structure both by itself and after a learned potential has taken the relaxation's first steps. No distortion of lower symmetry was looked for, except any that an order of spins or orbitals brings, so the crystal may be unstable against one.", "Through its 8 Cl, Tl shares edges with 2 Tl and 2 Fe, and corners with 4 Tl and 4 Fe. Through its 4 Cl, Fe shares edges with 2 Tl, and corners with 4 Tl.", "The crystal lies 16 meV per atom above another structure of this formula, one built by analogy with a form of TlFeBr₄, in space group Pnna. That structure has a formation energy of −1.114 eV per atom and 28.6 Å³ per atom, and is listed with 24 atoms in its primitive cell. On its own mesh of k-points, that structure's gap is 2.3 eV in r²SCAN+U+rVV10 (a full calculation may find another magnetic order, and a gap that differs by about 1 eV).", "Occupations of the d shells' natural orbitals, out of 1 for each spin, with U = 2.5 eV on Fe: Fe, majority 1.00 × 4, 0.99 and minority 0.25, 0.24, 0.23, 0.13 × 2."]}, "run_times": {"relaxation_and_ground_state": ["The learned potential PET-OMat, first guess at the structure, which DFT may not use (12 atoms): 13 s on 4 vCPUs (AMD EPYC).", "Our DFT code, r²SCAN+U+rVV10 single point, 18 runs (spin-polarised): from 7 s to 27 s (both of those: 24 atoms, 16 k-points, light settings) on 16 vCPUs, summing to 4.5 min.", "Our DFT code, r²SCAN+U+rVV10 single point, 6 runs (12 atoms): from 17 s (32 k-points, spin-polarised, light settings) to 31 s (36 k-points, spin-polarised, light settings) on 4 vCPUs (Intel Xeon), summing to 2.2 min.", "Our DFT code, r²SCAN+U+rVV10 relaxation, 8 runs (spin-polarised): from 6 s (12 atoms, 36 k-points, 2 steps) to 71 s (24 atoms, 54 k-points, 3 steps) on 16 vCPUs, summing to 3.4 min.", "Our DFT code, r²SCAN+U+rVV10 single point with band energies, 3 runs (24 atoms, spin-polarised): from 21 s (12 k-points, bands at 12 k-points) to 97 s (54 k-points, bands at 90 k-points) on 16 vCPUs (Intel Xeon), summing to 3.4 min.", "Our DFT code, r²SCAN+U+rVV10+SOC single point with band energies (24 atoms, 12 k-points, bands at 12 k-points): 63 s on 16 vCPUs (Intel Xeon).", "Together these used 3.4 vCPU-hours."]}}